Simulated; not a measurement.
{"formula": "CaMg2In2", "space_group": "I4/mmm", "property": "relaxed structure and formation energy", "method": {"name": "r²SCAN", "program": "dft", "known_error": "On alloys and other crystals with few anions or none in our tests, it missed measured formation enthalpies by 0.05 eV per atom and volumes by 1.5% on average. Its competing phases and elements may have used any of our builds. Put on one zero, their energies agreed within 0.13 meV per atom in nine of ten, but about one magnetic run in fifty ended in another state."}, "notes": ["A learned potential took the relaxation's first steps, and DFT finished it. No distortion of lower symmetry was looked for, except any that an order of spins or orbitals brings, so the crystal may be unstable against one.", "The hull is built from a list of measured and predicted phases of these elements, in the same method. Most of those were relaxed by a learned potential and then loosely by DFT, which in a few left the potential's cell as it was.", "The states at the Fermi level are averaged over about 0.1 eV.", "The formation energy is relative to fcc Ca, hcp Mg and tetragonal In.", "Our list of phases has no other structure of this formula, so none was compared."], "caution": "Some of these results are doubtful; see the notes after them.", "structure": {"cell": {"a": 4.529, "c": 12.939}, "sites": [["Ca", "2a", 0, 0, 0], ["Mg", "4d", 0, 0.5, 0.25], ["In", "4e", 0, 0, 0.3926]], "relaxed_in": "r²SCAN", "before_relaxation": {"source": "a calculated one from the Alexandria database", "space_group": "I4/mmm", "cell": {"a": 4.529, "c": 13.114}, "sites": [["Ca", "2a", 0, 0, 0], ["Mg", "4d", 0, 0.5, 0.25], ["In", "4e", 0, 0, 0.3926]]}}, "values": {"formation_energy_eV_per_atom": -0.327, "energy_above_hull_meV_per_atom": 30, "cohesive_energy_eV_per_atom": 2.39, "band_gap_eV": 0.0, "states_at_fermi_level_per_eV_per_atom": 0.42, "unenhanced_sommerfeld_coefficient_mJ_per_K2_per_mol_of_atoms": 1.0, "density_g_per_cm3": 3.98, "volume_Å3_per_atom": 26.54, "magnetic_order": "none", "dimensions_of_bonding": 3, "is_polar": false, "nearest_neighbours_Å": {"In–In": 2.78, "Mg–In": 2.92, "Ca–In": 3.49}, "neighbours": {"Ca": "8 In at 3.49 Å and 8 Mg at 3.95 Å", "Mg": "4 In at 2.92 Å, 4 Mg at 3.20 Å and 4 Ca at 3.95 Å", "In": "1 In at 2.78 Å, 4 Mg at 2.92 Å and 4 Ca at 3.49 Å"}, "lowest_mixture_of_other_formulas": [{"formula": "CaIn2", "space_group": "P6_3/mmc", "share_of_atoms": 0.6, "formation_energy_eV_per_atom": -0.594, "structure_is_from": "the Materials Project"}, {"formula": "Mg", "share_of_atoms": 0.4}], "energy_above_that_mixture_meV_per_atom": 30}, "notes_on_the_results": {"notes": ["In a separate calculation of its elastic constants at 0 K, a strain lowered the structure's energy, so it came out mechanically unstable. These values are for it undistorted.", "The relaxed crystal is itself among the listed phases, one from Alexandria.", "No moments survive from a start with parallel spins."]}, "run_times": {"relaxation_and_ground_state": ["The learned potential PET-MAD, first guess at the structure, which DFT may not use (5 atoms): 11 s on 4 vCPUs (Intel Xeon).", "r²SCAN single point, 4 runs (5 atoms): from 6 s (243 k-points, light settings) to 10 s (243 k-points, spin-polarised, light settings) on 4 vCPUs (AMD EPYC), summing to 33 s.", "r²SCAN relaxation (5 atoms, 256 k-points, 4 steps): 11 s on 4 vCPUs (AMD EPYC).", "r²SCAN single point with band energies (5 atoms, 400 k-points, bands at 153 k-points): 10 s on 4 vCPUs (AMD EPYC).", "Together these used 4.3 vCPU-minutes."]}}